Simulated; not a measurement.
{"formula": "Sr2GaAlS5", "space_group": "Cmc2_1", "property": "piezoelectric response", "method": {"name": "r²SCAN, from the Berry phases and stresses of strained cells, the Born charges and the vibrations at Γ, at 0 K", "program": "dft", "known_error": "In our tests of r²SCAN on three crystals like wurtzite, d₃₃ was 2 to 20% from the measured one, and a soft crystal's coefficients, or those whose electrons' and atoms' parts largely cancel, can be much further off."}, "notes": ["The coefficients are the independent ones of one domain, in Voigt's notation, with x along a and y in the plane of a and b. e is for a held strain, and d for a free crystal. Both change sign in the inverted crystal.", "The remaining notes are on the crystal's structure and ground state.", "The gap in r²SCAN is typically 20 to 30% too narrow, by our tests."], "structure": {"cell": {"a": 3.729, "b": 17.856, "c": 12.011}, "sites": [["Sr", "4a", 0, 0.1155, 0], ["Sr", "4a", 0, 0.1249, 0.3768], ["Ga", "4a", 0, 0.4378, 0.232], ["Al", "4a", 0, 0.2247, 0.6558], ["S", "4a", 0, 0.045, 0.6249], ["S", "4a", 0, 0.2848, 0.0244], ["S", "4a", 0, 0.3125, 0.2875], ["S", "4a", 0, 0.3494, 0.6849], ["S", "4a", 0, 0.4955, 0.3961]], "relaxed_in": "r²SCAN", "starting_structure": "a calculated one from the Alexandria database"}, "values": {"largest_longitudinal_e_C_per_m2": 0.48, "largest_longitudinal_d_pC_per_N": 6.4, "largest_shear_d_pC_per_N": 8.9, "size_of_hydrostatic_d_pC_per_N": 6.7, "largest_longitudinal_g_mV_m_per_N": 54.1, "largest_thickness_coupling_k2_percent": 2.2, "largest_shear_thickness_coupling_k2_percent": 1.9, "largest_clamped_film_e31f_C_per_m2": 0.29, "largest_harvesting_figure_GPa": 0.62, "e_C_per_m2": {"e15": -0.14, "e24": 0.25, "e31": 0.01, "e32": 0.4, "e33": 0.43}, "d_pC_per_N": {"d15": -4.0, "d24": 8.9, "d31": -2.3, "d32": 6.2, "d33": 2.7}, "elastic_constants_GPa": {"C11": 134, "C12": 38.4, "C13": 28.3, "C22": 59.8, "C23": 41.9, "C33": 83.8, "C44": 27.9, "C55": 34.0, "C66": 34.6}}, "ground_state": {"method": "r²SCAN", "program": "dft", "energy_above_hull_meV_per_atom": 82, "magnetic_order": "none"}, "notes_on_the_results": {"notes": ["The longitudinal e is largest in size along (x, y, z) = (0.00, 0.61, 0.80), at +0.48 C/m². Of that, −0.14 comes from the electrons with the atoms held, and +0.62 from the atoms' shifts.", "A plate's most nearly longitudinal thickness vibration has a coupling k² of up to 2.2%, with the plate's normal along (x, y, z) = (0.00, 0.63, 0.78). Along it, the static permittivity with the cell held is 13.1, and the stiffness against stretching is 87 GPa. A shear thickness vibration's k² is up to 1.9%, with the normal along b. Its motion is along (x, y, z) = (0.00, 0.00, 1.00), with an e of 0.25 C/m² in size and a stiffness at zero field of 27.9 GPa. The static permittivity along that normal is 13.1.", "In a film that its substrate holds in the plane, the transverse coefficient e₃₁,f, which is the charge on its faces for a stretch in the plane, is up to 0.29 C/m² in size, with the film's normal along (x, y, z) = (0.82, 0.18, 0.55). With that normal, e₃₁,f is +0.29 C/m² for a stretch along (x, y, z) = (−0.57, 0.39, 0.72), against +0.20 for one across that. Of the +0.29, −0.21 comes from the electrons with the atoms held, and +0.50 from the atoms' shifts. The harvesting figure e₃₁,f²/ε is up to 0.62 GPa, with the normal along (x, y, z) = (0.81, 0.17, 0.56), where the film's relative permittivity is 15.1.", "In size, the largest longitudinal d is 6.4 pC/N, along (x, y, z) = (0.00, 0.77, 0.64). The largest voltage coefficient g of a plate with electrodes on its faces, which is d over the free crystal's permittivity, both along its normal, is 54.1 mV m/N, along (x, y, z) = (0.00, 0.77, 0.64). The largest shear coefficient of any cut is 8.9 pC/N in size, with the field along b, and the shear in a plane that contains the field. The hydrostatic coefficient, which is the polarisation that an equal pressure on all sides gives, is 6.7 pC/N in size. For a field along the polar axis, in whichever sense gives the larger result, the least of the three principal strain coefficients is −2.3 pC/N."]}, "run_times": {"this_property": ["r²SCAN DFPT Γ-point phonons, permittivity and Born charges with their ground state (18 atoms, 81 k-points, further k-points of its own for the field's response): 2.0 min on 16 vCPUs (Intel Xeon).", "r²SCAN single point with Berry-phase polarisation (18 atoms, 98 k-points): 17 s on 4 vCPUs (AMD EPYC).", "r²SCAN single point with Berry-phase polarisation, 6 runs (18 atoms, 98 k-points): 8 to 19 s each on 16 vCPUs, summing to 76 s.", "Together these used 53 vCPU-minutes."]}}